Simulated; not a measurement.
{"formula": "MoMn2P", "space_group": "Cmcm", "property": "magnetocrystalline anisotropy and orbital moments", "method": {"name": "r²SCAN with spin–orbit coupling, in the projected form, by second variation, summed by tetrahedra, without the spins' canting", "program": "dft", "known_error": "On 20 ferromagnetic metals in our tests, given their measured structures and orders, it had the measured easy direction for 16 and the anisotropy constant within a factor of two for 10, but another order can reverse its sign. r²SCAN has no unique form for spins that can tilt. On 60 random magnets with small cells, in the DFT code but with smearing, older PAW data and coarser k-meshes, the spin–orbit part in its multicollinear form, which we trust less, differed from the projected form's by a median of 21%, and had the other sign for 6."}, "notes": ["In the calculated order, spins are opposed in all of the Mn–Mn pairs at 2.57 Å and in none at 2.70 Å. The real crystal's pattern can be another.", "The anisotropy is for 0 K, and includes the dipolar energy. We haven't tested the orbital moments against measurements.", "The remaining notes are on the crystal's structure and ground state.", "r²SCAN can give a metal moments that are too large, or that the real one lacks, and can choose the wrong order."], "values": {"anisotropy_constant_MJ_per_m3": 0.48, "anisotropy_energy_meV_per_magnetic_atom": 0.078, "easy_axis": "a", "hard_axis": "b", "direction_is_clear_of_the_k_point_error": true, "orbital_moments_μB": {"spins along a": {"Mn": 0.026}, "spins along c": {"Mn": 0.023}}}, "structure": {"cell": {"a": 3.348, "b": 8.992, "c": 6.843}, "sites": [["Mo", "4c", 0, 0.0466, 0.25], ["Mn", "8f", 0, 0.3617, 0.0483], ["P", "4c", 0, 0.7654, 0.25]], "relaxed_in": "r²SCAN", "starting_structure": "a calculated one from the Alexandria database"}, "ground_state": {"method": "r²SCAN", "program": "dft", "energy_above_hull_meV_per_atom": 29, "magnetic_order": "antiferromagnetic"}, "notes_on_the_results": {"notes": ["Spin–orbit coupling is added to the collinear state by second variation. In r²SCAN the spin moments within atomic spheres are Mn ±2.73 μB.", "The easiest direction is a. Spins along c cost 0.078 meV per magnetic atom more, and along b, the hardest, 0.222. The barrier between the first two is K = 0.48 MJ/m³, to within about 0.07 from the k-points and how they are summed.", "In meV per magnetic atom, the energy along c less that along a is made of −0.022 from spin–orbit coupling in second variation with smearing, +0.022 from removing the smearing and +0.077 from the dipolar fields between the atoms (without a sample's shape). Half the change in each element's spin–orbit energy is Mo +0.022, Mn −0.049, P +0.006. That splits what two elements cause together equally between them, and would add up to the first part if second order were exact. The shares leave out what removing the smearing adds, so they are at best a rough guide to which element causes the anisotropy.", "Orbital moments are means over a site's atoms, projected on orthogonalised (Löwdin) atomic orbitals, in second variation, and positive where parallel to the atom's spin.", "The dipolar part is summed over the spin density of the run without spin–orbit coupling. It leaves out each atom's field on itself, taking an atom to be all the points that lie nearest to it. With touching spheres as the atoms, it would be +0.076 meV per magnetic atom, in place of +0.077.", "In its projected form, r²SCAN sees the spin density only along the direction that is being tested, so a tilt of the spins away from that direction has no exchange field. Symmetry lets the spins cant when they lie along some of these directions. The projected form leaves out the energy of that canting, which can exceed the whole anisotropy, and reverse its sign.", "The finest k-mesh has 5,832 points. The directions' energies are summed on it by tetrahedra, which have no smearing but converge more slowly with the k-mesh. The density, the spin and orbital moments and the elements' shares have a Gaussian smearing of 0.1 eV. The PAW data and the cutoff, of 528 eV, are the defaults of the DFT code."]}, "run_times": {"this_property": ["r²SCAN single point (16 atoms, 216 k-points, spin-polarised): 58 s on 8 vCPUs (Intel Xeon).", "NumPy and SciPy, dipolar sum over the spin density: 8 s on 8 vCPUs (Intel Xeon).", "r²SCAN single point with force-theorem magnetic anisotropy, continued from the converged state, 2 runs (16 atoms, 216 k-points, spin-polarised): 6.7 min (1,728-point k-mesh for the non-self-consistent bands) and 14 min (5,832-point k-mesh for the non-self-consistent bands) on 8 vCPUs (Intel Xeon).", "Together these used 2.9 vCPU-hours."]}}